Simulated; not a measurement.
{"formula": "SbTeI", "space_group": "C2/m", "property": "a U for most anions' p and metals' d shells, and the gap", "method": {"name": "ACBN0, starting from the crystal as relaxed in r²SCAN+rVV10", "program": "Octopus 16.4; Quantum ESPRESSO 7.5", "run_in": "PBEsol+U by ACBN0", "as_run": ["Octopus calculated a U, less its J, for each shell below, from its own orbitals and occupations by ACBN0, self-consistently in PBEsol, without spin or spin–orbit coupling and with no atom moved."], "by_quantity": ["band gap: PBEsol with ACBN0's U's"], "in_general": "ACBN0 gives most anions' p shells and most metals' filled or filling d shells a U, from their Hartree–Fock energy, self-consistently in PBEsol without spin–orbit coupling. Its orbitals aren't orthogonalised, which can change gaps by 1 eV. A magnet starts from its ground state's order, and its orbitals' states aren't searched. On 67 crystals, four magnetic, our tests missed measured gaps by 0.5 eV on average, and by up to 2.4. Octopus calculates the U's and the bands, and Quantum ESPRESSO checks the gap with the same U's. Our own scripts read the gaps from them.", "caveats": ["It is sometimes given in P-1, a subgroup of this structure's C2/m."]}, "notes": ["Octopus calculated a U, less its J, for each shell below, from its own orbitals and occupations by ACBN0, self-consistently in PBEsol, without spin or spin–orbit coupling and with no atom moved.", "The band edges were sought on the k-mesh, and at the ground state's own edges and nearest valleys."], "structure": {"cell": {"a": 13.865, "b": 4.25, "c": 9.355, "beta": 129.02}, "sites": [["Sb", "4i", 0.1322, 0, 0.2553], ["Te", "4i", 0.1761, 0, 0.5955], ["I", "4i", 0.4193, 0, 0.1359]], "relaxed_in": "r²SCAN+rVV10", "starting_structure": "a measured one from the Crystallography Open Database"}, "values": {"band_gap_by_ACBN0_in_eV": 0.76, "mean_U_of_the_most_electronegative_anion's_p_shell_by_ACBN0_in_eV": 1.5}, "notes_on_the_results": {"notes": ["Hubbard U: Sb 4d 18.22, I 5p 1.48 and Te 5p 0.90 eV. No other shell gets one. A state counts towards a U by its share on that shell, so the U is smaller, often by half, where the shell's band mixes with another.", "Band gap: those U's give 0.76 eV (Quantum ESPRESSO, which checks it, gives 0.76 eV). It is indirect, and the least direct one is 1.17 eV. In plain PBEsol, on the same structure, the gap is 0.69 eV."]}, "run_times": {"this_calculation": ["Octopus, PBEsol ACBN0 self-consistent DFT+U ground state with a second run without U (6 atoms, 16 k-points, 26×46×44 real-space grid): 5.9 min on 16 vCPUs (AMD EPYC)."]}}